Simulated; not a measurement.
{"formula": "MnNiZnGa", "space_group": "F-43m", "property": "orbital make-up of the electronic states", "method": {"name": "r²SCAN, with Löwdin's projections of the states", "program": "our DFT code", "known_error": "In our tests on 61 crystals, our DFT code and VASP agreed within 0.05 eV on a centre and 1 point on a share nine times in ten, but another choice of orbitals often changes a share by 10 to 60% of itself, and typically moves a centre by 0.1 eV, or by 0.3 for an early metal's d and 0.7 for a metal's p."}, "notes": ["Our DFT code projects the states on free atoms' orbitals, made orthogonal by Löwdin's method, and our own script averages over energy, so counts and shares are approximate.", "A shell's centre is the mean energy of the middle 80% of its filled states, over all its element's atoms, and its marks are the means around their 10% and 90% points. Its count includes its share of the bonds, so a formally empty shell has one too.", "In our tests against measurement (in arXiv:1505.05245 and arXiv:2007.11150), r²SCAN put the d states of Zn and Cd 1.6 to 3.2 eV too high.", "Energies are from the Fermi level, and states are counted down to −12 eV, or −17 for Zn 3d, Ga 4s and Ga 4p. A shell may have gaps between its marks, so its centre is a mean and needn't be a level. Weight in a distant band can pull a mark far out, and the centre too.", "Densities of states are of both spins, and are converged to about 5%, except beside narrow peaks and in dips. Those at the Fermi level are averaged over about 0.1 eV, so beside a steep edge they take in its tail.", "The rest of the states lies in shells that aren't named, such as most elements' outer s, or in no orbital, as between the atoms. Most metals' empty p shells aren't projected on, so their neighbours' counts and shares take in part of that weight.", "The remaining notes are on the crystal's structure and ground state.", "r²SCAN can give a metal moments that are too large, or that the real one lacks, and can choose the wrong order."], "structure": {"cell": {"a": 5.916}, "sites": [["Mn", "4a", 0, 0, 0], ["Ni", "4b", 0.5, 0.5, 0.5], ["Zn", "4c", 0.25, 0.25, 0.25], ["Ga", "4d", 0.75, 0.75, 0.75]], "relaxed_in": "r²SCAN", "starting_structure": "a calculated one from the Open Quantum Materials Database"}, "values": {"filled_shells": {"Mn 3d": {"electrons_per_atom": 5.7, "centre_eV": -3.42, "lower_mark_eV": -5.2, "upper_mark_eV": -1.4}, "Ni 3d": {"electrons_per_atom": 9.0, "centre_eV": -2.11, "lower_mark_eV": -3.6, "upper_mark_eV": -1.1}, "Zn 3d": {"electrons_per_atom": 9.9, "centre_eV": -7.9, "lower_mark_eV": -8.1, "upper_mark_eV": -7.4}, "Ga 4s": {"electrons_per_atom": 1.4, "centre_eV": -7.7, "lower_mark_eV": -10.0, "upper_mark_eV": -3.5}, "Ga 4p": {"electrons_per_atom": 3.1, "centre_eV": -4.01, "lower_mark_eV": -7.7, "upper_mark_eV": -1.0}}, "states_at_the_fermi_level_per_eV_per_atom": 0.39, "mean_states_per_eV_per_atom_in_ranges_from_the_fermi_level": {"−1.5 to 0 eV": 0.54, "−0.3 to 0 eV": 0.33, "0 to 0.3 eV": 0.44, "0 to 1.5 eV": 0.58}, "shares_at_the_fermi_level_percent": {"Ni 3d": 37, "Mn 3d": 28, "Ga 4p": 17, "Ga 4s": 4, "Zn 3d": 1, "the rest": 14}, "states_at_the_fermi_level_per_eV_per_atom_of_its_element": {"Mn 3d": 0.43, "Ni 3d": 0.58, "Zn 3d": 0.008, "Ga 4s": 0.055, "Ga 4p": 0.26}}, "ground_state": {"method": "r²SCAN", "program": "our DFT code", "energy_above_hull_meV_per_atom": 64, "magnetic_order": "ferromagnetic"}, "notes_on_the_results": {"notes": ["Within 1.5 eV of the Fermi level the density of states, per eV and atom and averaged over about 0.1 eV, is highest (1.04) at +1.05 eV. It stays above half of that from +0.73 to +1.28 eV. Within 1.5 eV of the Fermi level it is lowest (0.29) at −0.25 eV."]}, "run_times": {"this_property": ["Our DFT code, r²SCAN single point with density of states (4 atoms, 10×10×10 k-mesh, 19×19×19 k-mesh for the density of states, spin-polarised): 60 s on 4 vCPUs (Intel Xeon)."]}}